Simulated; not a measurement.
{"formula": "LaMnC2", "space_group": "Cc", "property": "relaxed structure and formation energy", "method": {"name": "r²SCAN", "program": "dft", "known_error": "On magnetic metals in our tests, it missed measured formation enthalpies by 0.08 eV per atom and volumes by 2% on average. Its competing phases and elements may have used any of our builds. Put on one zero, their energies agreed within 0.13 meV per atom in nine of ten, but about one magnetic run in fifty ended in another state."}, "notes": ["A learned potential took the relaxation's first steps, and DFT finished it. No distortion of lower symmetry was looked for, except any that an order of spins or orbitals brings, so the crystal may be unstable against one.", "The hull is built from a list of measured and predicted phases of these elements, in the same method. Most of those were relaxed by a learned potential and then loosely by DFT, which in a few left the potential's cell as it was.", "In our tests the cohesive energies of 22 transition metals missed by 0.4 eV per atom on average, and a compound carries its elements' errors in proportion.", "The states at the Fermi level are averaged over about 0.1 eV.", "A label such as C1 counts that element's sites, in the structure's order.", "r²SCAN can give a metal moments that are too large, or that the real one lacks, and can choose the wrong order."], "structure": {"cell": {"a": 5.571, "b": 5.577, "c": 7.612, "beta": 101.42}, "sites": [["La", "4a", 0, 0.0657, 0], ["Mn", "4a", 0.0485, 0.4339, 0.701], ["C", "4a", 0.3204, 0.1868, 0.7819], ["C", "4a", 0.4682, 0.0814, 0.9329]], "relaxed_in": "r²SCAN", "before_relaxation": {"source": "a calculated one from the Open Quantum Materials Database", "space_group": "Cc", "cell": {"a": 5.542, "b": 5.545, "c": 7.567, "beta": 101.47}, "sites": [["La", "4a", 0, 0.0686, 0], ["Mn", "4a", 0.0507, 0.4324, 0.6979], ["C", "4a", 0.3227, 0.1859, 0.7795], ["C", "4a", 0.4706, 0.0817, 0.9327]]}}, "values": {"formation_energy_eV_per_atom": -0.283, "energy_above_hull_meV_per_atom": 13, "cohesive_energy_eV_per_atom": 5.88, "band_gap_eV": 0.0, "states_at_fermi_level_per_eV_per_atom": 0.34, "unenhanced_sommerfeld_coefficient_mJ_per_K2_per_mol_of_atoms": 0.8, "density_g_per_cm3": 6.24, "volume_Å3_per_atom": 14.49, "magnetic_order": "ferromagnetic", "kind_of_order_is_decided_in_this_method": true, "net_moment_μB_per_formula_unit": 2.3, "dimensions_of_bonding": 3, "is_polar": true, "nearest_neighbours_Å": {"C–C": 1.4, "Mn–C": 2.0, "La–C": 2.75}, "neighbours": {"La": "8 C at 2.75 to 2.92 Å, 6 Mn at 3.12 to 3.19 Å and 6 La (2 at 3.88 and 4 at 3.94 Å)", "Mn": "4 C (1 at 2.00, 1 at 2.05 and 2 at 2.07 Å) and 6 La at 3.12 to 3.19 Å", "C1": "1 C at 1.40 Å, 2 Mn at 2.05 and 2.07 Å and 4 La (2 at 2.75, 1 at 2.87 and 1 at 2.89 Å)", "C2": "1 C at 1.40 Å, 2 Mn at 2.00 and 2.07 Å and 4 La at 2.75 to 2.92 Å"}, "shortest_distances_of_other_pairs_Å": {"Mn–Mn": 3.88}, "lowest_mixture_of_other_formulas": [{"formula": "La11Mn3C18", "space_group": "R-3", "share_of_atoms": 0.727, "formation_energy_eV_per_atom": -0.378, "structure_is_from": "the Materials Project"}, {"formula": "Mn2C", "space_group": "Pnnm", "share_of_atoms": 0.273, "formation_energy_eV_per_atom": -0.077, "structure_is_by_analogy": true}], "energy_above_that_mixture_meV_per_atom": 13}, "notes_on_the_results": {"notes": ["Through its 8 C, La shares faces with 4 La, edges with 2 La and 8 Mn, and corners with 8 La. Through its 4 C, Mn shares edges with 8 La, and corners with 4 Mn (Mn–C–Mn 144 to 146°).", "The formation energy is relative to double hcp La, antiferromagnetic δ-Mn (lower in r²SCAN than its usual form) and graphite.", "Another structure of this formula, one built by analogy with a form of LaNiC₂, in space group Amm2, lies 9 meV per atom below the crystal. That structure has a formation energy of −0.292 eV per atom and 14.7 Å³ per atom, and is listed with 4 atoms in its primitive cell. On its own mesh of k-points, that structure's gap is zero in r²SCAN.", "The relaxed crystal is itself among the listed phases, one built by analogy with a form of LaCoC₂."]}, "run_times": {"relaxation_and_ground_state": ["The learned potential PET-OMat, first guess at the structure, which DFT may not use (8 atoms): 10 s on 4 vCPUs (AMD EPYC).", "r²SCAN single point, 2 runs (8 atoms): 18 s (392 k-points, light settings) and 29 s (96 k-points, spin-polarised) on 4 vCPUs (Intel Xeon).", "r²SCAN single point, 25 runs (spin-polarised): from 7 s (8 atoms, 392 k-points, light settings) to 62 s (32 atoms, 200 k-points) on 16 vCPUs, summing to 9.8 min.", "r²SCAN relaxation, 6 runs (spin-polarised): from 20 s (8 atoms, 392 k-points, 6 steps) to 3.3 min (32 atoms, 96 k-points, 6 steps) on 16 vCPUs, summing to 7.9 min.", "r²SCAN single point with band energies (8 atoms, 960 k-points, bands at 516 k-points, spin-polarised): 36 s on 16 vCPUs (AMD EPYC).", "Together these used 4.9 vCPU-hours."]}}